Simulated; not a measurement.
{"material": "amorphous SiO₂/largely crystalline HfO₂ with an oxide layer of 75% Zr and 25% P", "family": "dipole layers between amorphous silica and largely crystalline hafnia", "design": {"dopant": "P", "codopant": "Zr", "share": 75}, "added_cations_1e14_per_cm2": {"P": 1.81, "Zr": 5.44}, "method": "Learned potentials made this structure. NEP89 quenched the two films, and PET-MAD relaxed them, and then, with every mass set to 25 u, melted the middle of the stack at 5000 K, held it at 3200 K for 4.5 ps, cooled it to 1400 K in 9 ps and then to 100 K, and relaxed it. r²SCAN at 500 eV (PAW, Γ point, dipole correction) then relaxed it for up to 12 steps, towards 0.12 eV/Å. Atoms tagged 0 stayed where the potentials put them, and those tagged 2 moved as one body. The undoped stacks' and crystalline oxides' values were calculated beforehand in the DFT code, with the same PAW files. A threshold shift is the vacuum step of a blank, which is the same stack with a layer of HfO₂, less this stack's. In trials with P alone, no chain of bonds joined the silica to the hafnia in 3 of 16 cells. The shift of such a cell is that of two separate faces with the oxide between them, and not of a bonded gate stack.", "check_against_measurements": "This method missed its check: for six elements, differences between mean shifts were 0.32 V off, where 0.25 was allowed and predicting no change gives 0.44. That supports a large change's direction, and not its size. The other quantities are unchecked. No measured shift was compared for P. No measured shift was compared for Zr.", "limits": "There is no silicon channel, gate metal or fixed charge, and the layer was put at the interface by hand. The potentials have no explicit long-range electrostatics. PET-MAD's energies favour large dipoles more than r²SCAN's do, so it probably exaggerates differences between layers. The slab's free faces can set its gap. The melt's height is fixed by an assumed volume for each oxide, which the added thickness mostly repeats.", "note": "This is one small glass. Its step scatters from glass to glass by 0.6 to 1.2 V, depending on the layer, so only the mean of many is a prediction. A state's shares are as the DFT code divides it among the atoms, and another division would give other shares.", "zero_of_the_shifts": "The blank only adds HfO₂ to HfO₂, which should shift nothing, yet its vacuum step lies 0.26 ± 0.05 V from that of the stack with no layer, for an unknown cause. So the zero of these shifts is unsure by about that much, and those from the blank were mostly more negative than the measured ones. This layer's mean shift is negative from the blank and positive from the stack with no layer, so the calculation doesn't show which way it moves a threshold.", "threshold_shift_of_all_cells_V": {"mean": -0.114, "standard_error": 0.075, "cells": 125, "mean_from_the_stack_with_no_layer": 0.138}, "r2SCAN": {"vacuum_step_hafnia_less_silica_eV": -1.105, "slab_gap_eV": 4.078, "highest_filled_state_shares": {"Si": 0.0, "O": 0.96, "Hf": 0.04, "P": 0.0, "Zr": 0.0}, "lowest_empty_state_shares": {"Si": 0.0, "O": 0.42, "Hf": 0.57, "P": 0.0, "Zr": 0.01}, "threshold_shift_V": -0.135, "largest_force_left_eV_per_angstrom": 0.111, "dopants": {"P": {"effective_coordination_number": 3.96, "oxygen_bond_angstrom": 1.536, "share_of_its_oxygens_on_Si": 0.25, "share_of_its_oxygens_on_Hf": 0.38}, "Zr": {"effective_coordination_number": 5.06, "oxygen_bond_angstrom": 2.063, "share_of_its_oxygens_on_Si": 0.33, "share_of_its_oxygens_on_Hf": 0.5}}, "Si_O_Si_bridges": 43, "oxygens_on_one_Si": 10, "O_O_bonds": 0}, "structure_from_the_learned_potentials": {"cell_angstrom": [10.5, 10.5, 30.0], "elements": "Si Si O O O O Si Si O Si Si Si O O Si O O O O O Si Si Si O Si Si O O Si Si O Si O O O O O Si Si O O O O O O O O O O O Si O Si O O O Si O O O Si O O O O O O O O Si Si O O O O O Hf Hf Hf O O O Hf O O O O O Hf O Hf O Hf O O O O Hf O O Hf O Hf Hf Hf O O Hf Hf O Hf O O O O O Hf O O O O O Hf Hf Hf O Hf O Hf O O O O O O Hf O O O O O Hf O Hf P O O O O O O Zr O Zr O O Zr P O O Zr Zr O O O O O Zr O", "tags": "1110111010001000001010101001111100010000111001100100101001011110011001011121111112121222212121211222122211121122221211122121211222111122222211211111111111111111111111111", "positions_angstrom": [[1.704, 0.2, 12.404], [8.091, 1.066, 9.408], [1.91, 5.736, 9.809], [2.651, 1.291, 7.452], [4.386, 7.72, 13.456], [9.854, 7.743, 12.115], [3.14, 8.211, 12.613], [8.625, 1.405, 6.343], [7.371, 7.211, 12.973], [2.862, 2.906, 7.383], [1.826, 6.92, 8.736], [10.411, 3.842, 6.293], [4.886, 5.155, 13.409], [6.499, 3.457, 7.616], [7.624, 4.631, 7.66], [4.256, 3.054, 6.461], [7.015, 5.874, 6.836], [8.949, 10.359, 5.92], [8.137, 9.666, 12.4], [7.37, 8.236, 5.794], [9.15, 0.37, 12.069], [3.783, 0.12, 7.49], [2.722, 4.399, 10.183], [3.461, 9.398, 6.459], [8.227, 8.114, 11.955], [7.291, 8.768, 9.001], [8.755, 1.414, 7.986], [0.615, 9.786, 17.194], [9.09, 3.22, 12.784], [7.654, 3.9, 10.452], [0.135, 3.234, 13.292], [5.02, 4.197, 12.09], [2.096, 7.242, 5.589], [6.136, 8.044, 8.111], [7.091, 1.838, 5.857], [4.626, 2.819, 12.802], [9.135, 4.276, 7.206], [0.604, 6.722, 6.077], [6.324, 7.329, 6.647], [3.176, 3.6, 8.841], [2.374, 3.993, 14.021], [8.574, 1.694, 12.779], [7.341, 2.378, 9.976], [7.843, 4.937, 9.224], [9.776, 2.42, 5.711], [7.674, 8.024, 10.416], [1.582, 8.382, 9.4], [1.421, 3.504, 6.876], [3.222, 7.095, 7.912], [9.03, 3.883, 11.316], [3.409, 7.758, 6.434], [8.639, 8.682, 8.042], [7.788, 4.125, 15.386], [4.869, 7.239, 5.925], [3.596, 8.453, 11.074], [10.0, 7.893, 5.812], [8.78, 8.806, 6.393], [2.008, 0.057, 10.816], [7.026, 10.352, 9.249], [6.496, 4.341, 11.464], [1.719, 3.137, 12.815], [6.306, 4.801, 15.412], [1.826, 3.574, 11.263], [5.224, 0.85, 7.265], [3.758, 9.966, 8.951], [5.645, 1.922, 15.294], [4.079, 4.798, 10.928], [0.204, 5.249, 5.456], [0.657, 6.54, 7.694], [2.737, 9.35, 10.023], [5.748, 2.313, 6.744], [9.236, 0.611, 10.462], [2.21, 3.997, 19.201], [9.002, 3.222, 20.0], [7.929, 2.558, 24.538], [9.051, 4.965, 16.059], [7.231, 4.407, 20.139], [3.748, 4.384, 20.502], [1.915, 7.788, 20.14], [2.026, 7.598, 18.274], [0.07, 1.749, 18.45], [2.679, 6.063, 24.532], [8.58, 7.793, 20.632], [10.371, 2.561, 24.481], [8.025, 10.208, 16.67], [7.931, 6.057, 24.534], [2.672, 9.562, 24.536], [10.324, 7.814, 22.525], [9.075, 7.81, 24.111], [3.432, 8.376, 16.154], [6.488, 9.558, 23.011], [1.201, 6.022, 20.942], [9.076, 0.807, 24.113], [7.701, 4.693, 18.216], [7.602, 4.305, 22.722], [8.955, 5.806, 20.369], [7.637, 1.748, 18.413], [3.823, 0.809, 24.111], [5.075, 0.808, 22.527], [7.604, 0.806, 22.725], [0.185, 4.362, 20.329], [5.075, 7.807, 22.524], [3.823, 7.811, 24.108], [3.825, 4.31, 24.113], [0.407, 0.814, 20.198], [5.485, 0.663, 19.23], [10.234, 7.894, 19.5], [1.239, 6.063, 23.005], [5.178, 7.808, 20.198], [7.836, 7.824, 18.784], [6.489, 6.057, 23.01], [7.603, 7.809, 22.723], [5.075, 4.308, 22.528], [10.326, 0.809, 22.525], [9.082, 10.315, 19.831], [10.372, 6.062, 24.478], [1.986, 2.592, 17.808], [1.206, 9.614, 20.902], [3.7, 9.138, 20.501], [2.353, 7.813, 22.717], [2.354, 0.812, 22.72], [6.739, 9.332, 20.881], [6.488, 2.555, 23.011], [7.256, 0.839, 20.152], [1.236, 9.563, 23.006], [0.932, 2.567, 20.984], [3.9, 0.699, 20.398], [10.367, 9.563, 24.481], [1.24, 2.561, 23.008], [2.678, 2.562, 24.537], [7.948, 2.679, 16.116], [1.556, 6.065, 16.023], [3.691, 6.509, 20.44], [6.697, 2.551, 20.981], [5.114, 9.558, 24.479], [9.076, 4.306, 24.109], [5.12, 2.558, 24.485], [5.121, 6.062, 24.484], [7.924, 9.558, 24.544], [2.354, 4.311, 22.722], [3.704, 2.509, 21.063], [1.422, 8.071, 16.452], [10.326, 4.307, 22.523], [9.352, 9.326, 17.829], [0.383, 7.286, 13.23], [2.158, 1.611, 12.984], [4.956, 7.992, 18.205], [6.582, 6.345, 20.892], [0.516, 3.095, 16.454], [5.835, 7.708, 15.916], [2.366, 0.999, 19.14], [4.516, 3.391, 14.832], [9.773, 7.62, 16.8], [5.902, 6.696, 14.182], [8.181, 4.034, 13.814], [5.336, 4.324, 19.483], [0.66, 4.674, 15.182], [4.823, 8.525, 16.767], [0.118, 0.037, 12.628], [10.398, 4.787, 18.375], [9.186, 3.095, 17.771], [6.569, 0.998, 16.811], [3.379, 2.987, 16.485], [10.481, 5.871, 13.576], [5.184, 10.002, 16.723], [0.504, 8.208, 14.411], [2.574, 9.607, 13.203], [9.058, 6.24, 18.035], [1.8, 7.217, 12.526]]}, "structure_after_r2SCAN": {"cell_angstrom": [10.5, 10.5, 30.0], "elements": "Si Si O O O O Si Si O Si Si Si O O Si O O O O O Si Si Si O Si Si O O Si Si O Si O O O O O Si Si O O O O O O O O O O O Si O Si O O O Si O O O Si O O O O O O O O Si Si O O O O O Hf Hf Hf O O O Hf O O O O O Hf O Hf O Hf O O O O Hf O O Hf O Hf Hf Hf O O Hf Hf O Hf O O O O O Hf O O O O O Hf Hf Hf O Hf O Hf O O O O O O Hf O O O O O Hf O Hf P O O O O O O Zr O Zr O O Zr P O O Zr Zr O O O O O Zr O", "tags": "1110111010001000001010101001111100010000111001100100101001011110011001011121111112121222212121211222122211121122221211122121211222111122222211211111111111111111111111111", "positions_angstrom": [[1.714, 0.256, 12.414], [8.082, 1.075, 9.41], [1.905, 5.735, 9.8], [2.651, 1.291, 7.452], [4.323, 7.741, 13.53], [9.836, 7.828, 12.13], [3.132, 8.27, 12.634], [8.625, 1.405, 6.343], [7.35, 7.298, 12.98], [2.862, 2.906, 7.383], [1.826, 6.92, 8.736], [10.411, 3.842, 6.293], [4.942, 5.211, 13.392], [6.499, 3.457, 7.616], [7.624, 4.631, 7.66], [4.256, 3.054, 6.461], [7.015, 5.874, 6.836], [8.949, 10.359, 5.92], [8.122, 9.748, 12.41], [7.37, 8.236, 5.794], [9.156, 0.442, 12.087], [3.783, 0.12, 7.49], [2.745, 4.419, 10.177], [3.461, 9.398, 6.459], [8.217, 8.193, 11.964], [7.291, 8.768, 9.001], [8.755, 1.414, 7.986], [0.811, 9.977, 17.197], [9.133, 3.302, 12.786], [7.668, 3.901, 10.45], [0.17, 3.337, 13.3], [5.034, 4.264, 12.064], [2.096, 7.242, 5.589], [6.136, 8.044, 8.111], [7.091, 1.838, 5.857], [4.579, 2.898, 12.76], [9.135, 4.276, 7.206], [0.604, 6.722, 6.077], [6.324, 7.329, 6.647], [3.176, 3.6, 8.841], [2.408, 4.088, 14.003], [8.607, 1.774, 12.816], [7.326, 2.388, 9.966], [7.843, 4.937, 9.224], [9.776, 2.42, 5.711], [7.678, 8.059, 10.426], [1.599, 8.382, 9.414], [1.421, 3.504, 6.876], [3.222, 7.095, 7.912], [9.059, 3.889, 11.286], [3.409, 7.758, 6.434], [8.639, 8.682, 8.042], [7.874, 4.341, 15.344], [4.869, 7.239, 5.925], [3.617, 8.493, 11.101], [10.0, 7.893, 5.812], [8.78, 8.806, 6.393], [2.026, 0.082, 10.829], [7.026, 10.352, 9.249], [6.521, 4.356, 11.462], [1.748, 3.197, 12.825], [6.368, 4.948, 15.402], [1.868, 3.594, 11.265], [5.224, 0.85, 7.265], [3.758, 9.966, 8.951], [5.777, 2.031, 15.126], [4.105, 4.865, 10.893], [0.204, 5.249, 5.456], [0.657, 6.54, 7.694], [2.745, 9.363, 10.04], [5.748, 2.313, 6.744], [9.231, 0.664, 10.476], [2.25, 4.173, 19.13], [9.014, 3.433, 19.948], [7.964, 2.819, 24.55], [9.09, 5.214, 16.033], [7.232, 4.652, 20.133], [3.728, 4.622, 20.476], [1.938, 8.036, 20.154], [2.121, 7.738, 18.296], [0.067, 1.908, 18.422], [2.714, 6.323, 24.544], [8.63, 8.09, 20.61], [10.406, 2.821, 24.493], [8.371, 10.383, 16.44], [7.966, 6.317, 24.545], [2.708, 9.822, 24.548], [10.36, 8.074, 22.536], [9.111, 8.07, 24.123], [3.563, 8.731, 16.238], [6.524, 9.818, 23.023], [1.245, 6.241, 20.943], [9.112, 1.068, 24.125], [7.717, 4.876, 18.197], [7.637, 4.565, 22.734], [8.981, 6.058, 20.314], [7.611, 1.828, 18.302], [3.858, 1.07, 24.123], [5.11, 1.068, 22.538], [7.639, 1.066, 22.737], [0.181, 4.627, 20.319], [5.111, 8.068, 22.536], [3.858, 8.071, 24.12], [3.86, 4.57, 24.125], [0.398, 1.075, 20.231], [5.389, 0.881, 19.474], [10.334, 8.184, 19.562], [1.274, 6.323, 23.017], [5.185, 8.043, 20.264], [7.968, 8.097, 18.73], [6.524, 6.317, 23.022], [7.638, 8.07, 22.735], [5.11, 4.569, 22.54], [10.362, 1.07, 22.537], [9.103, 10.534, 19.83], [10.407, 6.322, 24.49], [2.022, 2.727, 17.788], [1.257, 9.908, 20.931], [3.698, 9.346, 20.535], [2.388, 8.074, 22.729], [2.389, 1.073, 22.732], [6.813, 9.541, 20.883], [6.523, 2.816, 23.023], [7.22, 1.065, 20.113], [1.272, 9.823, 23.018], [0.926, 2.838, 20.992], [3.807, 0.942, 20.567], [10.402, 9.823, 24.493], [1.275, 2.822, 23.02], [2.713, 2.822, 24.549], [8.085, 2.892, 16.056], [1.757, 6.245, 15.934], [3.718, 6.734, 20.5], [6.765, 2.796, 20.979], [5.149, 9.818, 24.491], [9.111, 4.567, 24.121], [5.155, 2.818, 24.497], [5.157, 6.322, 24.496], [7.96, 9.819, 24.556], [2.389, 4.572, 22.734], [3.682, 2.795, 21.162], [1.572, 8.231, 16.483], [10.361, 4.568, 22.535], [9.534, 9.565, 17.81], [0.375, 7.404, 13.248], [2.156, 1.666, 13.012], [5.052, 8.166, 18.251], [6.624, 6.596, 20.896], [0.546, 3.331, 16.486], [5.878, 7.835, 15.934], [2.347, 1.244, 19.217], [4.56, 3.454, 14.799], [9.967, 7.805, 16.873], [5.904, 6.785, 14.206], [8.237, 4.183, 13.775], [5.345, 4.564, 19.497], [0.774, 4.858, 15.178], [4.969, 8.723, 16.827], [0.127, 0.097, 12.62], [10.412, 5.013, 18.358], [9.223, 3.303, 17.779], [6.882, 1.12, 16.526], [3.413, 3.034, 16.423], [10.481, 5.987, 13.612], [5.514, 10.15, 16.822], [0.505, 8.34, 14.412], [2.593, 9.677, 13.224], [9.052, 6.447, 18.008], [1.77, 7.317, 12.512]]}, "run_times": ["melt and quench of 2 cells with the learned potential PET-MAD, 64 runs (169 atoms): 2,249 to 5,240 s each on 4 vCPUs (AMD EPYC, Intel Xeon).", "r²SCAN relaxation, 126 runs (169 atoms): 118 to 813 s each on 16 vCPUs (AMD EPYC, Intel Xeon).", "HSE06 single point, 3 runs (169 atoms): 500 to 731 s each on 16 vCPUs (AMD EPYC)."]}